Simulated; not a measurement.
{"subject": "A step of wet etching: the Si–Si bond of Si(OH)F₂–SiH₃, attacked in water by water, with 3 further water molecules", "context": "The cluster is a free molecule that stands for one site of silicon, with no lattice to hold it. The etchant is met in rinses and every aqueous bath. Clusters and etchants are crossed systematically, so this needn't be a workable etch, and one step's rate isn't a film's etch rate.", "cluster_smiles": "O[Si:1](F)(F)[SiH3:2]", "etchant_smiles": "[OH2:3]", "numbered_atoms": "1 is the centre, 2 leaves it, and 3 or an atom like it attacks. Protons on N, O, S and halogens are free to move, so the names are of the starting forms.", "total_charge": 0, "method": {"search": "A learned potential (OrbMol-v2), with a correction for the solvent that we fitted to DFT, searched at random for the complexes, intermediates and saddles, with protons passing directly or by way of the other molecules. It kept only paths on which the named etchant breaks the named bond, though a water may bind the centre too, and which leave the cluster's other bonds whole. So an attack by another of the molecules, on another bond or on a capping group may be faster. Most of that search ran on a quicker network that we taught to copy the potential, which then refined the lowest. All structures are closed shells, so no path by way of radicals, or of the solid's own electrons and holes, was searched.", "structures_and_vibrations": "B3LYP-D4 in PySCF, in a C-PCM continuum of water with SMD's radii (but at least 2 Å for metals), then converged the lowest candidates, followed each saddle downhill to both its ends by relaxations in short steps, and gave the vibrations, by differences of its forces. Its basis is def2-SVP on H to F, and def2-TZVP on heavier atoms without the main groups' f functions, with diffuse functions on N, chalcogens and halogens. Every structure, vibration and energy here is from DFT or beyond. ", "energies": "Final energies are single points by PySCF, in the def2-TZVPD basis with density fitting, in SMD's continuum of water at 25 °C, with SMD18's radii for Br and I and at least 2 Å for each metal. Elements past Kr have def2's scalar-relativistic core potentials, and there is no other relativity, no spin–orbit coupling and no counterpoise correction. The second continuum is C-PCM, with 1.2 times the van der Waals radii (1.32 Å for H, and at least 2.4 Å for metals) and no surface tensions. The values in a vacuum are on the same structures. There most ions with two or more negative charges don't bind their last electrons, which only the basis holds in. CCSD(T) is a composite estimate of its basis limit in a vacuum, with ωB97M-V's solvation energy added: Hartree–Fock in quadruple zeta, MP2's correlation extrapolated from triple and quadruple zeta (both by PySCF), and Psi4's DLPNO-CCSD(T) less its local MP2 in triple zeta, with its normal cut-offs, but for a tight one on pairs and looser ones on triples. The bases are jun-cc-pV(n+d)Z for H, B to F and Al to Cl, cc-pwCVnZ for the d block, and aug-cc-pwCVnZ less its highest diffuse shell for the heavier p block, with core potentials from Cu on. The d block's outer cores and the heavier p block's d shells are correlated, and other cores are frozen. On 14 small reactions of ours, the local approximation was 0.014 eV (0.6% of their mean size) from canonical CCSD(T) on average, and at most 0.04 eV (3%), and bound every complex a little too weakly.", "charges_and_bond_orders": "Charges, Wiberg's bond orders (both in intrinsic atomic orbitals) and frontier levels are ωB97M-V's in SMD. Atoms are numbered by their lines in that point's own structure, and angles are in degrees.", "free_energies": "A free energy adds to each method's energy the zero-point and thermal terms of a rigid rotor and harmonic oscillator, with Grimme's free-rotor entropy for soft modes, at 1 mol/L. Each state is the lowest arrangement that was found for it, with no symmetry number or entropy of conformers, so values are for one bond. Changes of conformer and of hydrogen bonds, the moves of protons away from an intermediate's centre or within the reactants' and products' complexes, and a metal's uptake of water are all taken to be fast.", "barriers_and_rates": "The barrier is the largest rise in free energy along the path, from the separate reactants, their complex, or any intermediate that is reached before that rise's top. B3LYP-D4, with estimated thermal terms, judges which minima off the path are so reached. But where such a minimum seemed deep enough to raise the barrier, and its way in lay within about 30 kJ/mol of that top, ωB97M-V at 25 °C settles it for all methods. Every method's barrier is along the path that is lowest by ωB97M-V, which needn't be its own lowest. Rates are Eyring's, with no tunnelling or recrossing. The continuum is that of pure water at 25 °C at every temperature, which is a rough stand-in for a hot or concentrated bath, and its own entropy is counted in the energy. Bringing molecules together costs a gas's entropy here, so a barrier from the separate reactants probably grows too fast with temperature, by roughly 15 kJ/mol in 100 K, and these rates give no reliable activation energy."}, "known_errors": "These calculations missed their check against measurements, in every method. On 31 measured rates of molecules in water, ωB97M-V's barriers are 13 kJ/mol (17%) off on average, which is over a hundredfold in rate. It orders 49 of 53 clearly different pairs of molecules' rates rightly, but its differences are about as far off as the measured ones are large. Against 19 etch rates of Si, Ge and their compounds, each taken as one site's barrier, it's 27 kJ/mol (30%) off, and orders only 16 of 21 clear pairs rightly, so it doesn't predict selectivities. Its 22 activation energies are 30 kJ/mol (51%) too low on average. No molecule tested an oxidation, fluoride's attack on Si, or any bond of Si or Ge but Si–O, and nothing tested HfO₂, ZrO₂, a low-k film or any III–V compound but AlN. For Si–Si and Si–H bonds, ωB97M-V's barriers are 4 kJ/mol (5%) off on average against five etch rates of silicon, in baths with no oxidant. In our own tests, three new searches in place of the one, with an earlier and less thorough way of following them up, moved 102 barriers by 4 kJ/mol (6%) on average, 13 of them by over 10, and by at most 26. Converging and vibrating the structures again in a triple-zeta basis on every atom moved 21 smaller cases' barriers by 1.2 kJ/mol (1.4%) on average, and by at most 4. The forces leave out the grid's response. Adding it, on a finer grid, moved 34 structures' free energies by 0.3 kJ/mol on average (0.4% of a typical barrier), and by at most 3.", "separate_reactants": {"about": "The zero of every level is the cluster alone at 1 mol/L, and the etchant together with its waters at 13.8 mol/L, which is pure water's 55.3 shared among such clusters, each in the continuum.", "cluster": {"centre": "Si2", "centre's_charge": 1.64, "centre's_neighbours": [{"atoms": "Si2–Si5", "group": "SiH₃, which leaves", "length_ang": 2.332, "bond_order": 0.93, "charge": 0.35}, {"atoms": "Si2–O1", "group": "OH", "length_ang": 1.621, "bond_order": 0.82, "charge": -0.9, "hydrogen_bonds_accepted": 0, "angle_from_the_leaving_atom": 111}, {"atoms": "Si2–F3", "group": "F", "length_ang": 1.616, "bond_order": 0.62, "charge": -0.59, "hydrogen_bonds_accepted": 0, "angle_from_the_leaving_atom": 112}, {"atoms": "Si2–F4", "group": "F", "length_ang": 1.616, "bond_order": 0.62, "charge": -0.59, "hydrogen_bonds_accepted": 0, "angle_from_the_leaving_atom": 112}], "highest_filled_eV": -11.064, "lowest_empty_eV": 0.786}, "etchant_with_its_waters": {"molecules": "4 H₂O", "highest_filled_eV": -11.552}}, "mechanism": "associative: the centre takes a new group, and the bond breaks afterwards", "lowest_path_found": [{"point": "the reactants' complex", "molecules": "Si₂H₄OF₂ + 4 H₂O", "free_energy_at_25_C_kJ_per_mol": {"ωB97M-V": 14.5, "PBE0-D3(BJ)": 8.5, "r²SCAN-D4": 7.4, "LC-ωPBE-D3(BJ)": 12.9, "CCSD(T)": 16.9, "ωB97M-V in C-PCM": 16.2}, "energy_without_thermal_terms_by_ωB97M-V_kJ_per_mol": -30.2, "centre": "Si2", "centre's_charge": 1.64, "centre's_neighbours": [{"atoms": "Si2–Si5", "group": "SiH₃, which leaves", "length_ang": 2.337, "bond_order": 0.92, "charge": 0.32}, {"atoms": "Si2–O1", "group": "OH", "length_ang": 1.615, "bond_order": 0.81, "charge": -0.92, "hydrogen_bonds_accepted": 1, "angle_from_the_leaving_atom": 117}, {"atoms": "Si2–F3", "group": "F", "length_ang": 1.615, "bond_order": 0.63, "charge": -0.58, "hydrogen_bonds_accepted": 0, "angle_from_the_leaving_atom": 111}, {"atoms": "Si2–F4", "group": "F", "length_ang": 1.618, "bond_order": 0.62, "charge": -0.59, "hydrogen_bonds_accepted": 0, "angle_from_the_leaving_atom": 110}]}, {"point": "saddle 1", "what": "Between the two ends of its descents, Si2–O6 forms, H14 moves from O6 to O7 and H17 moves from O7 to O8.", "unstable_mode_per_cm": "521i", "that_mode_mostly_changes": ["O7–H17", "O8–H17"], "free_energy_at_25_C_kJ_per_mol": {"ωB97M-V": 54.8, "PBE0-D3(BJ)": 48.4, "r²SCAN-D4": 40.1, "LC-ωPBE-D3(BJ)": 50.3, "CCSD(T)": 69.4, "ωB97M-V in C-PCM": 68.5}, "energy_without_thermal_terms_by_ωB97M-V_kJ_per_mol": 3.8, "centre": "Si2", "centre's_charge": 1.61, "centre's_neighbours": [{"atoms": "Si2–Si5", "group": "SiH₃, which leaves", "length_ang": 2.355, "bond_order": 0.87, "charge": 0.25}, {"atoms": "Si2–O1", "group": "OH", "length_ang": 1.678, "bond_order": 0.71, "charge": -0.92, "hydrogen_bonds_accepted": 0, "angle_from_the_leaving_atom": 124}, {"atoms": "Si2–F3", "group": "F", "length_ang": 1.66, "bond_order": 0.57, "charge": -0.61, "hydrogen_bonds_accepted": 0, "angle_from_the_leaving_atom": 122}, {"atoms": "Si2–F4", "group": "F", "length_ang": 1.729, "bond_order": 0.47, "charge": -0.66, "hydrogen_bonds_accepted": 0, "angle_from_the_leaving_atom": 87}, {"atoms": "Si2–O6", "group": "OH", "length_ang": 1.81, "bond_order": 0.51, "charge": -0.85, "hydrogen_bonds_accepted": 2, "angle_from_the_leaving_atom": 92}], "other_changing_bonds": [{"atoms": "O6–H14", "length_ang": 1.585, "bond_order": 0.16}, {"atoms": "O7–H17", "length_ang": 1.239, "bond_order": 0.39}, {"atoms": "O8–H17", "length_ang": 1.182, "bond_order": 0.45}]}, {"point": "intermediate 1", "what": "an adduct", "molecules": "Si₂H₅O₂F₂⁻ + H₃O⁺ + 2 H₂O", "free_energy_at_25_C_kJ_per_mol": {"ωB97M-V": 33.4, "PBE0-D3(BJ)": 31.0, "r²SCAN-D4": 22.5, "LC-ωPBE-D3(BJ)": 33.3, "CCSD(T)": 44.9, "ωB97M-V in C-PCM": 43.0}, "energy_without_thermal_terms_by_ωB97M-V_kJ_per_mol": -29.6, "centre": "Si2", "centre's_charge": 1.59, "centre's_neighbours": [{"atoms": "Si2–Si5", "group": "SiH₃, which leaves", "length_ang": 2.348, "bond_order": 0.89, "charge": 0.29}, {"atoms": "Si2–O1", "group": "OH", "length_ang": 1.705, "bond_order": 0.65, "charge": -0.85, "hydrogen_bonds_accepted": 1, "angle_from_the_leaving_atom": 122}, {"atoms": "Si2–F3", "group": "F", "length_ang": 1.737, "bond_order": 0.45, "charge": -0.63, "hydrogen_bonds_accepted": 1, "angle_from_the_leaving_atom": 93}, {"atoms": "Si2–F4", "group": "F", "length_ang": 1.745, "bond_order": 0.46, "charge": -0.66, "hydrogen_bonds_accepted": 0, "angle_from_the_leaving_atom": 88}, {"atoms": "Si2–O9", "group": "OH", "length_ang": 1.691, "bond_order": 0.68, "charge": -0.88, "hydrogen_bonds_accepted": 1, "angle_from_the_leaving_atom": 123}]}, {"point": "saddle 2", "what": "Between the two ends of its descents, Si2–Si5 breaks, H16 moves from O7 to O9, H18 moves from O8 to Si5 and H21 moves from O9 to O8.", "unstable_mode_per_cm": "166i", "that_mode_mostly_changes": ["Si5–H18", "Si2–Si5"], "free_energy_at_25_C_kJ_per_mol": {"ωB97M-V": 93.3, "PBE0-D3(BJ)": 90.3, "r²SCAN-D4": 84.3, "LC-ωPBE-D3(BJ)": 109.0, "CCSD(T)": 107.8, "ωB97M-V in C-PCM": 104.7}, "energy_without_thermal_terms_by_ωB97M-V_kJ_per_mol": 48.8, "centre": "Si2", "centre's_charge": 2.0, "centre's_neighbours": [{"atoms": "Si2–Si5", "group": "SiH₃, which leaves", "length_ang": 3.273, "bond_order": 0.18, "charge": -0.27}, {"atoms": "Si2–O1", "group": "OH", "length_ang": 1.632, "bond_order": 0.75, "charge": -0.87, "hydrogen_bonds_accepted": 1, "angle_from_the_leaving_atom": 77}, {"atoms": "Si2–F3", "group": "F", "length_ang": 1.602, "bond_order": 0.64, "charge": -0.57, "hydrogen_bonds_accepted": 0, "angle_from_the_leaving_atom": 82}, {"atoms": "Si2–F4", "group": "F", "length_ang": 1.61, "bond_order": 0.61, "charge": -0.59, "hydrogen_bonds_accepted": 0, "angle_from_the_leaving_atom": 176}, {"atoms": "Si2–O8", "group": "OH", "length_ang": 1.632, "bond_order": 0.75, "charge": -0.88, "hydrogen_bonds_accepted": 1, "angle_from_the_leaving_atom": 77}], "other_changing_bonds": [{"atoms": "Si5–H18", "length_ang": 2.556, "bond_order": 0.08}, {"atoms": "O7–H16", "length_ang": 1.055, "bond_order": 0.6}, {"atoms": "O9–H16", "length_ang": 1.453, "bond_order": 0.23}]}, {"point": "the products' complex", "molecules": "SiH₂O₂F₂ + SiH₄ + 3 H₂O", "free_energy_at_25_C_kJ_per_mol": {"ωB97M-V": -106.1, "PBE0-D3(BJ)": -91.6, "r²SCAN-D4": -106.6, "LC-ωPBE-D3(BJ)": -95.7, "CCSD(T)": -102.7, "ωB97M-V in C-PCM": -103.8}, "energy_without_thermal_terms_by_ωB97M-V_kJ_per_mol": -142.6, "centre": "Si2", "centre's_charge": 2.05, "centre's_neighbours": [{"atoms": "Si2–Si5", "group": "SiH₄, which leaves", "length_ang": 4.086, "bond_order": 0, "charge": 0.57}, {"atoms": "Si2–O1", "group": "OH", "length_ang": 1.599, "bond_order": 0.83, "charge": -0.94, "hydrogen_bonds_accepted": 0}, {"atoms": "Si2–F3", "group": "F", "length_ang": 1.606, "bond_order": 0.62, "charge": -0.59, "hydrogen_bonds_accepted": 0}, {"atoms": "Si2–F4", "group": "F", "length_ang": 1.607, "bond_order": 0.62, "charge": -0.58, "hydrogen_bonds_accepted": 0}, {"atoms": "Si2–O7", "group": "OH", "length_ang": 1.601, "bond_order": 0.82, "charge": -0.95, "hydrogen_bonds_accepted": 0}]}], "barrier": {"at_25_C_kJ_per_mol": {"ωB97M-V": 93.3, "PBE0-D3(BJ)": 90.3, "r²SCAN-D4": 84.3, "LC-ωPBE-D3(BJ)": 109.0, "CCSD(T)": 107.8, "ωB97M-V in C-PCM": 104.7}, "range_over_the_methods_kJ_per_mol": 24.7, "that_range_as_percent_of_ωB97M-V's_barrier": 26, "by_ωB97M-V_it_runs": "from the separate reactants to saddle 2", "its_parts_by_ωB97M-V_kJ_per_mol": {"energy_in_a_vacuum": 124.4, "the_continuum": -75.5, "zero_point_energy": 0.9, "thermal_enthalpy": -1.9, "minus_T_times_entropy": 45.6}, "the_same_rise_by_the_structures'_B3LYP-D4_kJ_per_mol": 106.6}, "rates": [{"celsius": 25, "barrier_by_ωB97M-V_kJ_per_mol": 93.3, "log10_of_the_rate_per_second_in_pure_water": {"ωB97M-V": -3.6, "PBE0-D3(BJ)": -3.0, "r²SCAN-D4": -2.0, "LC-ωPBE-D3(BJ)": -6.3, "CCSD(T)": -6.1, "ωB97M-V in C-PCM": -5.5}}, {"celsius": 80, "barrier_by_ωB97M-V_kJ_per_mol": 102.5, "log10_of_the_rate_per_second_in_pure_water": {"ωB97M-V": -2.3, "PBE0-D3(BJ)": -1.9, "r²SCAN-D4": -1.0, "LC-ωPBE-D3(BJ)": -4.6, "CCSD(T)": -4.4, "ωB97M-V in C-PCM": -4.0}}, {"celsius": 160, "barrier_by_ωB97M-V_kJ_per_mol": 116.2, "log10_of_the_rate_per_second_in_pure_water": {"ωB97M-V": -1.1, "PBE0-D3(BJ)": -0.7, "r²SCAN-D4": 0.0, "LC-ωPBE-D3(BJ)": -2.9, "CCSD(T)": -2.8, "ωB97M-V in C-PCM": -2.4}}], "another_path": {"mechanism": "associative: the centre takes a new group, and the bond breaks afterwards", "points": ["the reactants' complex", "saddle 1", "intermediate 1", {"point": "saddle 3", "what": "Between the two ends of its descents, Si2–Si5 breaks.", "unstable_mode_per_cm": "145i", "that_mode_mostly_changes": ["Si2–Si5"], "free_energy_at_25_C_kJ_per_mol": {"ωB97M-V": 96.0, "PBE0-D3(BJ)": 92.1, "r²SCAN-D4": 84.4, "LC-ωPBE-D3(BJ)": 108.4, "CCSD(T)": 112.4, "ωB97M-V in C-PCM": 111.3}, "energy_without_thermal_terms_by_ωB97M-V_kJ_per_mol": 50.3, "centre": "Si2", "centre's_charge": 1.97, "centre's_neighbours": [{"atoms": "Si2–Si5", "group": "SiH₃, which leaves", "length_ang": 3.163, "bond_order": 0.23, "charge": -0.25}, {"atoms": "Si2–O1", "group": "OH", "length_ang": 1.639, "bond_order": 0.74, "charge": -0.87, "hydrogen_bonds_accepted": 1, "angle_from_the_leaving_atom": 83}, {"atoms": "Si2–F3", "group": "F", "length_ang": 1.619, "bond_order": 0.6, "charge": -0.6, "hydrogen_bonds_accepted": 0, "angle_from_the_leaving_atom": 173}, {"atoms": "Si2–F4", "group": "F", "length_ang": 1.608, "bond_order": 0.62, "charge": -0.57, "hydrogen_bonds_accepted": 0, "angle_from_the_leaving_atom": 74}, {"atoms": "Si2–O8", "group": "OH", "length_ang": 1.627, "bond_order": 0.78, "charge": -0.9, "hydrogen_bonds_accepted": 0, "angle_from_the_leaving_atom": 85}]}, {"point": "intermediate 2", "what": "an intermediate with the bond broken and a new group on the centre", "molecules": "SiH₂O₂F₂ + SiH₃⁻ + H₃O⁺ + 2 H₂O", "free_energy_at_25_C_kJ_per_mol": {"ωB97M-V": 75.7, "PBE0-D3(BJ)": 67.2, "r²SCAN-D4": 56.7, "LC-ωPBE-D3(BJ)": 88.2, "CCSD(T)": 88.4, "ωB97M-V in C-PCM": 88.4}, "energy_without_thermal_terms_by_ωB97M-V_kJ_per_mol": 33.7, "centre": "Si2", "centre's_charge": 2.06, "centre's_neighbours": [{"atoms": "Si2–Si5", "group": "SiH₃, which leaves", "length_ang": 4.304, "bond_order": 0, "charge": -0.21}, {"atoms": "Si2–O1", "group": "OH", "length_ang": 1.608, "bond_order": 0.8, "charge": -0.92, "hydrogen_bonds_accepted": 1, "angle_from_the_leaving_atom": 38}, {"atoms": "Si2–F3", "group": "F", "length_ang": 1.602, "bond_order": 0.63, "charge": -0.58, "hydrogen_bonds_accepted": 0, "angle_from_the_leaving_atom": 144}, {"atoms": "Si2–F4", "group": "F", "length_ang": 1.601, "bond_order": 0.64, "charge": -0.58, "hydrogen_bonds_accepted": 0, "angle_from_the_leaving_atom": 102}, {"atoms": "Si2–O8", "group": "OH", "length_ang": 1.609, "bond_order": 0.81, "charge": -0.93, "hydrogen_bonds_accepted": 0, "angle_from_the_leaving_atom": 86}], "imaginary_modes_counted_as_real_per_cm": ["45i"]}, {"point": "saddle 4", "what": "Between the two ends of its descents, H18 moves from O8 to Si5 and H21 moves from O9 to O8.", "unstable_mode_per_cm": "453i", "that_mode_mostly_changes": ["O8–H21", "O9–H21"], "free_energy_at_25_C_kJ_per_mol": {"ωB97M-V": 73.7, "PBE0-D3(BJ)": 63.7, "r²SCAN-D4": 54.5, "LC-ωPBE-D3(BJ)": 84.1, "CCSD(T)": 86.8, "ωB97M-V in C-PCM": 90.7}, "energy_without_thermal_terms_by_ωB97M-V_kJ_per_mol": 35.1, "note": "By ωB97M-V, with the thermal terms, it lies under a neighbouring minimum, and so is no barrier from that side.", "centre": "Si2", "centre's_charge": 2.06, "centre's_neighbours": [{"atoms": "Si2–Si5", "group": "SiH₃, which leaves", "length_ang": 4.277, "bond_order": 0, "charge": -0.21}, {"atoms": "Si2–O1", "group": "OH", "length_ang": 1.605, "bond_order": 0.81, "charge": -0.92, "hydrogen_bonds_accepted": 0, "angle_from_the_leaving_atom": 43}, {"atoms": "Si2–F3", "group": "F", "length_ang": 1.606, "bond_order": 0.62, "charge": -0.58, "hydrogen_bonds_accepted": 0, "angle_from_the_leaving_atom": 122}, {"atoms": "Si2–F4", "group": "F", "length_ang": 1.6, "bond_order": 0.63, "charge": -0.58, "hydrogen_bonds_accepted": 0, "angle_from_the_leaving_atom": 131}, {"atoms": "Si2–O7", "group": "OH", "length_ang": 1.604, "bond_order": 0.82, "charge": -0.93, "hydrogen_bonds_accepted": 0, "angle_from_the_leaving_atom": 75}], "other_changing_bonds": [{"atoms": "Si5–H18", "length_ang": 2.295, "bond_order": 0.17}, {"atoms": "O8–H21", "length_ang": 1.217, "bond_order": 0.41}, {"atoms": "O9–H21", "length_ang": 1.2, "bond_order": 0.42}]}, "the products' complex"], "barrier_at_25_C_kJ_per_mol": {"ωB97M-V": 96.0, "PBE0-D3(BJ)": 92.1, "r²SCAN-D4": 84.4, "LC-ωPBE-D3(BJ)": 108.4, "CCSD(T)": 112.4, "ωB97M-V in C-PCM": 111.3}}, "other_minima": [{"point": "intermediate 3", "what": "an adduct", "molecules": "Si₂H₆O₂F₂ + 3 H₂O", "free_energy_at_25_C_kJ_per_mol": {"ωB97M-V": 22.3, "PBE0-D3(BJ)": 22.5, "r²SCAN-D4": 17.9, "LC-ωPBE-D3(BJ)": 21.7, "CCSD(T)": 29.2, "ωB97M-V in C-PCM": 26.0}, "energy_without_thermal_terms_by_ωB97M-V_kJ_per_mol": -27.9, "centre": "Si2", "centre's_charge": 1.6, "centre's_neighbours": [{"atoms": "Si2–Si5", "group": "SiH₃, which leaves", "length_ang": 2.345, "bond_order": 0.9, "charge": 0.3}, {"atoms": "Si2–O1", "group": "OH", "length_ang": 1.674, "bond_order": 0.7, "charge": -0.88, "hydrogen_bonds_accepted": 1, "angle_from_the_leaving_atom": 124}, {"atoms": "Si2–F3", "group": "F", "length_ang": 1.707, "bond_order": 0.5, "charge": -0.64, "hydrogen_bonds_accepted": 0, "angle_from_the_leaving_atom": 91}, {"atoms": "Si2–F4", "group": "F", "length_ang": 1.641, "bond_order": 0.59, "charge": -0.6, "hydrogen_bonds_accepted": 0, "angle_from_the_leaving_atom": 121}, {"atoms": "Si2–O7", "group": "OH₂", "length_ang": 1.906, "bond_order": 0.4, "charge": -0.73, "hydrogen_bonds_accepted": 0, "angle_from_the_leaving_atom": 91}], "imaginary_modes_counted_as_real_per_cm": ["46i", "6i"]}], "net_reaction": {"about": "That bond's reaction with the neutral reagent, between separate molecules in the continuum with no explicit water, each at 1 mol/L but for water, which is pure. Against eight measured equilibria, ωB97M-V's net reactions are 28 kJ/mol (109%) too favourable for the four in which HF replaces a borate's OH, and 6 (47%) off on average for the rest.", "smiles": "O + O[Si](F)(F)[SiH3] >> O[Si](O)(F)F + [SiH4]", "free_energy_at_25_C_kJ_per_mol": {"ωB97M-V": -124.3, "PBE0-D3(BJ)": -106.5, "r²SCAN-D4": -122.1, "LC-ωPBE-D3(BJ)": -110.8, "CCSD(T)": -122.3, "ωB97M-V in C-PCM": -128.7}, "energy_without_thermal_terms_by_ωB97M-V_kJ_per_mol": -110.1}, "other_saddles_or_held_points": {"about": "These are the structures' own B3LYP-D4 energies, with no thermal terms, above the reactants' complex. None is on the paths above.", "list": [{"between": ["the reactants' complex", "intermediate 3"], "is_a_saddle": true, "energy_kJ_per_mol": 19.2, "changing_bonds_ang": ["Si–O 2.24"]}, {"between": ["intermediate 3", "intermediate 2"], "is_a_saddle": true, "energy_kJ_per_mol": 105.6, "changing_bonds_ang": ["Si–Si 3.26", "O–H 1.40", "O–H 1.08"]}, {"between": ["the products' complex", "intermediate 3"], "is_a_saddle": true, "energy_kJ_per_mol": 106.4, "changing_bonds_ang": ["Si–Si 3.28", "Si–H 2.56"]}]}, "starts_in_the_search": 8113, "series": ["Si–SiH₃, with OH or F on the centre, in which what changes is the number of F groups on the centre", "Si(OH)F₂–SiH₃ with each etchant"], "structures_ang": {"the separate cluster": ["O -1.196 1.135 -1.026", "Si -0.057 -0.004 -0.840", "F -0.534 -1.369 -1.561", "F 1.257 0.402 -1.687", "Si 0.439 -0.342 1.413", "H -1.529 1.411 -1.896", "H 0.982 0.920 1.968", "H -0.807 -0.726 2.118", "H 1.445 -1.427 1.511"], "the reactants' complex": ["O 0.069 -1.610 0.717", "Si 0.878 -1.797 -0.668", "F 2.441 -1.641 -0.291", "F 0.775 -3.341 -1.139", "Si 0.288 -0.393 -2.441", "O 1.160 0.152 2.609", "O -1.640 1.916 -0.040", "O -2.283 -0.578 0.739", "O 0.968 2.151 0.733", "H -0.886 -1.243 0.718", "H -1.186 -0.421 -2.594", "H 0.748 0.982 -2.137", "H 0.939 -0.887 -3.678", "H 2.057 -0.115 2.861", "H 0.826 -0.577 2.043", "H -0.695 2.034 0.238", "H -2.129 2.618 0.416", "H -2.117 0.359 0.441", "H -2.867 -0.964 0.068", "H 1.539 1.906 -0.011", "H 1.116 1.447 1.413"], "saddle 1": ["O -0.606 1.987 2.332", "Si -0.499 1.973 0.657", "F -1.892 2.439 -0.114", "F -0.003 3.629 0.689", "Si 1.489 1.531 -0.527", "O -1.030 0.248 0.520", "O 0.365 -1.807 1.281", "O 0.494 -2.830 -0.904", "O -1.096 -1.050 -1.892", "H -0.855 1.136 2.721", "H 1.451 2.213 -1.853", "H 1.783 0.096 -0.789", "H 2.662 2.092 0.203", "H -0.160 -0.962 1.060", "H -1.939 0.089 0.828", "H 1.240 -1.520 1.591", "H 0.477 -2.385 0.191", "H -0.120 -2.195 -1.417", "H 0.071 -3.706 -0.906", "H -1.104 -0.485 -1.076", "H -0.727 -0.492 -2.595"], "intermediate 1": ["O 0.320 1.320 0.653", "Si -0.631 0.813 -0.669", "F 0.572 -0.394 -1.010", "F -1.824 2.028 -0.293", "Si -0.417 1.780 -2.797", "O 2.653 -1.493 0.354", "O -0.948 -2.014 1.808", "O 1.127 -0.579 2.207", "O -1.724 -0.429 -0.318", "H -0.056 2.077 1.128", "H 0.028 3.199 -2.674", "H -1.734 1.808 -3.495", "H 0.547 1.095 -3.703", "H 1.992 -1.196 -0.310", "H 2.692 -2.459 0.267", "H -1.633 -1.969 2.493", "H 0.299 -1.196 2.163", "H 0.839 0.244 1.670", "H 1.820 -1.021 1.597", "H -2.611 -0.102 -0.106", "H -1.311 -1.512 1.035"], "saddle 2": ["O -0.822 -1.283 0.471", "Si -0.689 -0.849 -1.096", "F -1.767 -1.567 -2.039", "F 0.666 -1.619 -1.498", "Si -3.337 0.805 -0.113", "O 1.522 -1.324 1.957", "O 3.192 -0.221 0.439", "O -0.331 0.683 -1.531", "O 2.143 1.677 -0.820", "H -1.587 -0.916 0.952", "H -3.514 0.040 1.200", "H -4.658 0.423 -0.758", "H -3.721 2.181 0.406", "H 3.484 -0.884 -0.213", "H 1.408 -0.819 2.778", "H 2.742 0.575 -0.086", "H 2.484 -0.678 1.071", "H -1.113 1.240 -1.295", "H 0.640 -1.323 1.518", "H 2.023 2.450 -0.246", "H 1.235 1.408 -1.098"], "the products' complex": ["O 2.005 -0.177 -1.039", "Si 2.381 0.010 0.504", "F 3.933 -0.379 0.640", "F 2.371 1.560 0.928", "Si -0.705 2.682 0.334", "O -0.385 -0.374 -2.055", "O 1.508 -0.783 1.587", "O -0.138 -2.694 0.932", "O -2.178 -1.158 -0.115", "H -2.099 3.074 0.007", "H -0.704 1.306 0.883", "H 0.117 2.731 -0.898", "H -0.155 3.623 1.341", "H -3.010 -1.576 -0.388", "H -0.679 0.456 -2.459", "H -1.078 -0.604 -1.392", "H 0.899 -1.543 1.321", "H 1.060 -0.230 -1.390", "H 0.205 -3.252 0.217", "H -2.435 -0.451 0.499", "H -0.912 -2.221 0.544"], "saddle 3": ["O -0.102 -1.147 -1.154", "Si 0.590 0.215 -1.747", "F 1.930 -0.449 -2.370", "F -0.089 0.771 -3.095", "Si -2.153 1.534 -0.888", "O -0.529 0.608 2.027", "O 1.475 -2.606 0.584", "O 1.279 1.349 -0.805", "O 1.701 -0.562 2.023", "H -0.956 -0.986 -0.715", "H -3.129 0.845 -1.820", "H -2.079 2.893 -1.553", "H -3.104 1.871 0.247", "H 0.855 -2.276 -0.106", "H -0.890 0.764 1.120", "H 1.625 -1.439 1.444", "H 1.014 -3.331 1.036", "H 0.655 1.910 -0.315", "H -1.208 0.088 2.488", "H 0.771 -0.078 2.010", "H 2.344 0.026 1.588"], "intermediate 2": ["O 0.116 -0.460 -1.473", "Si 1.390 0.441 -1.863", "F 2.648 -0.542 -1.996", "F 1.256 1.069 -3.330", "Si -2.653 0.754 -0.421", "O 0.237 1.221 1.378", "O 0.522 -2.549 0.246", "O 1.721 1.647 -0.850", "O 1.118 -1.070 2.142", "H -0.739 -0.014 -1.055", "H -3.670 -0.372 -0.410", "H -3.238 1.612 -1.526", "H -3.161 1.539 0.777", "H 0.307 -1.900 -0.468", "H -0.621 1.060 0.903", "H 0.863 -1.742 1.342", "H -0.296 -3.045 0.414", "H 1.279 1.626 0.037", "H 0.050 1.886 2.061", "H 0.779 -0.135 1.886", "H 2.089 -1.025 2.207"], "saddle 4": ["O 1.595 1.302 -0.910", "Si 2.406 -0.066 -0.690", "F 2.180 -1.016 -1.966", "F 3.972 0.259 -0.740", "Si -0.825 1.990 1.213", "O -0.342 -1.573 1.347", "O 2.151 -0.876 0.670", "O -1.485 0.582 -1.698", "O -1.138 -1.752 -1.175", "H 0.767 1.506 -0.368", "H -2.030 2.893 1.388", "H -1.229 0.892 2.194", "H 0.162 2.722 2.100", "H -0.403 -2.110 -1.701", "H -0.481 -2.293 1.984", "H -0.756 -0.777 1.738", "H 1.242 -1.163 0.955", "H -1.186 1.096 -0.870", "H -2.437 0.757 -1.801", "H -0.848 -1.774 -0.214", "H -1.314 -0.599 -1.458"], "intermediate 3": ["O -1.252 -0.493 -0.753", "Si 0.251 -1.227 -0.680", "F -0.179 -2.472 -1.766", "F 0.427 -2.304 0.545", "Si 2.058 -0.622 -2.045", "O -0.486 0.027 2.915", "O 0.760 0.072 0.618", "O 0.690 2.592 -0.170", "O -2.789 0.102 1.481", "H -1.854 -0.902 -1.396", "H 2.708 0.659 -1.661", "H 3.089 -1.695 -1.985", "H 1.609 -0.509 -3.459", "H -1.403 0.047 2.537", "H -0.414 -0.823 3.377", "H 0.319 0.025 1.530", "H 0.728 1.032 0.321", "H -0.161 2.812 -0.581", "H 1.346 2.733 -0.872", "H -2.291 -0.051 0.645", "H -3.156 0.995 1.399"]}, "run_times": ["search by a learned potential (OrbMol-v2) plus a model of solvation, 2 runs (12 to 21 atoms): 287 to 1,931 s each on 16 vCPUs (AMD EPYC).", "convergence of saddles, with the descents to their ends, by B3LYP-D4 in C-PCM water, in PySCF, 7 runs (21 atoms): 340 to 954 s each on 8 vCPUs (AMD EPYC, Intel Xeon).", "relaxation of the lowest candidates by B3LYP-D4 in C-PCM water, in PySCF, 5 runs (21 atoms): 237 to 357 s each on 8 vCPUs (AMD EPYC).", "vibrations by B3LYP-D4 in C-PCM water, in PySCF, 9 runs (21 atoms): 311 to 449 s each on 16 vCPUs (AMD EPYC, Intel Xeon).", "def2-TZVPD single points in PySCF, in four functionals in SMD water, and in ωB97M-V also in C-PCM and a vacuum, 16 runs (3 to 21 atoms): 18 to 584 s each on 4 vCPUs (AMD EPYC, Intel Xeon).", "search by a learned potential (OrbMol-v2) plus a model of solvation, 4 runs (3 to 9 atoms): 10 to 184 s each on 4 vCPUs (AMD EPYC).", "relaxation of the lowest candidates by B3LYP-D4 in C-PCM water, in PySCF, 5 runs (3 to 12 atoms): 15 to 133 s each on 4 vCPUs (AMD EPYC).", "vibrations by B3LYP-D4 in C-PCM water, in PySCF, 5 runs (3 to 12 atoms): 7 to 235 s each on 4 vCPUs (AMD EPYC, Intel Xeon)."]}